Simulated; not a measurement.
{"formula": "NiAu2(NH3)2(CN)4", "space_group": "C2/c", "property": "relaxed structure and formation energy", "method": {"name": "r²SCAN+rVV10", "program": "dft", "known_error": "On molecular and organic crystals with hydrogen in our tests, none with a Hubbard U, it put 14 formation energies 0.1 eV per atom below their measured enthalpies, and made volumes 5% too small, on average. Its competing phases and elements may have used one too. Put on one zero, their energies agreed within 0.13 meV per atom in nine of ten, but about one magnetic run in fifty ended in another state."}, "notes": ["The values with spin–orbit coupling rest on a further run, with no atom moved and the spins started along c. All the others leave it out.", "The hull is built from a list of measured and predicted phases of these elements, in the same method. Most of those were relaxed by a learned potential and then loosely by DFT, which in a few left the potential's cell as it was.", "In our tests the cohesive energies of 22 transition metals missed by 0.4 eV per atom on average, and a compound carries its elements' errors in proportion.", "The formation energy leaves out zero-point energy, which matters with so much hydrogen, and in our tests those of compounds rich in N–H bonds lay 0.06 to 0.19 eV per atom below their measured enthalpies.", "A label such as Au1 counts that element's sites, in the structure's order.", "Our list of phases has no other structure of this formula, so none was compared.", "Without a U, the gap in r²SCAN+rVV10 of a compound with moments on an open d shell can be several times too narrow.", "With spin–orbit coupling a gap in r²SCAN+rVV10 is usually too narrow, so it needn't be nearer the real one than the gap without.", "r²SCAN+rVV10 can choose the wrong magnetic order, or give one to a crystal that really has none."], "caution": "Some of these results are doubtful; see the notes after them.", "structure": {"cell": {"a": 17.546, "b": 10.155, "c": 6.017, "beta": 109.64}, "sites": [["Ni", "4c", 0.25, 0.25, 0], ["Au", "4a", 0, 0, 0], ["Au", "4e", 0, 0.289, 0.25], ["C", "8f", 0.0995, 0.2934, 0.5281], ["C", "8f", 0.1085, 0.0756, 0.0521], ["N", "8f", 0.1587, 0.2931, 0.6901], ["N", "8f", 0.1706, 0.1228, 0.0714], ["N", "8f", 0.2081, 0.3931, 0.1793], ["H", "8f", 0.1519, 0.4256, 0.0838], ["H", "8f", 0.2038, 0.353, 0.3294], ["H", "8f", 0.2447, 0.4733, 0.2281]], "relaxed_in": "r²SCAN+rVV10", "before_relaxation": {"source": "a measured one from the Crystallography Open Database", "space_group": "C2/c", "cell": {"a": 17.64, "b": 10.442, "c": 6.166, "beta": 110.32}, "sites": [["Ni", "4c", 0.25, 0.25, 0], ["Au", "4a", 0, 0, 0], ["Au", "4e", 0, 0.2929, 0.25], ["C", "8f", 0.0991, 0.2969, 0.5285], ["C", "8f", 0.1084, 0.077, 0.0488], ["N", "8f", 0.1579, 0.2957, 0.69], ["N", "8f", 0.1685, 0.1251, 0.0656], ["N", "8f", 0.2098, 0.3912, 0.1767], ["H", "8f", 0.1621, 0.4243, 0.0812], ["H", "8f", 0.2024, 0.3559, 0.3029], ["H", "8f", 0.2473, 0.4548, 0.2227]]}}, "values": {"formation_energy_eV_per_atom": -0.009, "energy_above_hull_meV_per_atom": 177, "cohesive_energy_eV_per_atom": 4.54, "band_gap_eV": 1.65, "gap_is_direct": true, "least_direct_gap_eV": 1.65, "density_g_per_cm3": 3.89, "volume_Å3_per_atom": 13.29, "magnetic_order": "antiferromagnetic", "kind_of_order_is_decided_in_this_method": false, "net_moment_μB_per_formula_unit": 0.0, "formation_energy_with_spin_orbit_eV_per_atom": -0.008, "band_gap_with_spin_orbit_eV": 1.51, "dimensions_of_bonding": 3, "is_polar": false, "nearest_neighbours_Å": {"N–H": 1.02, "C–N": 1.16, "Au–C": 1.97, "Ni–N": 2.05}, "neighbours": {"Ni": "6 N (2 at 2.05, 2 at 2.06 and 2 at 2.09 Å) [NiN₆ octahedron, angles 87 to 93°]", "Au1": "2 C at 1.98 Å (180° apart) and 2 Au at 3.01 Å", "Au2": "2 C at 1.97 Å (177° apart)", "C1 and C2": "1 N at 1.16 Å and 1 Au at 1.97 to 1.98 Å (N–C–Au 177 to 178°)", "N1 and N2": "1 C at 1.16 Å and 1 Ni at 2.05 to 2.06 Å (C–N–Ni 157 to 165°)", "N3": "3 H at 1.02 Å and 1 Ni at 2.09 Å", "H1": "1 N at 1.02 Å", "H2": "1 N at 1.02 Å, facing 1 N at 2.62 Å (N–H···N 164°)", "H3": "1 N at 1.02 Å, facing 1 N at 2.18 Å (N–H···N 164°)"}, "lowest_mixture_of_other_formulas": [{"formula": "C3H6N6", "space_group": "P2_1/c", "share_of_atoms": 0.724, "formation_energy_eV_per_atom": -0.23}, {"formula": "Ni3AuN", "space_group": "Pm-3m", "share_of_atoms": 0.088, "formation_energy_eV_per_atom": -0.07, "structure_is_by_analogy": true}, {"formula": "Au", "share_of_atoms": 0.088}, {"formula": "C", "share_of_atoms": 0.066}, {"formula": "NH3", "space_group": "P2_13", "share_of_atoms": 0.035, "formation_energy_eV_per_atom": -0.365, "structure_is_from": "the Materials Project"}], "energy_above_that_mixture_meV_per_atom": 177}, "measured": ["Measured at 90 K: a = 17.640 Å, b = 10.442 Å, c = 6.166 Å and β = 110.32° (Stender et al., Inorganic Chemistry, 2003; COD 4313925). The relaxed volume is 5.2% smaller. In the measured cell, the relaxed fractional coordinates put every atom but H within 0.05 Å of its measured place, and every H within 0.21 Å. A measured place of H is often rough, above all where it was found with X-rays, which hardly see H and put it too near the atom that it is bonded to.", "Measured: volume 14.01 Å³/atom (90 K, diffraction)."], "notes_on_the_results": {"notes": ["DFT reaches this structure both by itself and after a learned potential has taken the relaxation's first steps. No distortion of lower symmetry was looked for, except any that an order of spins or orbitals brings, so the crystal may be unstable against one.", "The lowest orders that were compared lie within 1 meV per magnetic atom of each other, so in this method the crystal would order only below about 10 K, if at all, unless other pairs of spins couple more strongly.", "Its volume ends 5% smaller than in the measured structure from which it began.", "The formation energy is relative to ferromagnetic fcc Ni, fcc Au, graphite, N₂ molecules and H₂ molecules.", "The relaxed crystal is itself among the listed phases, and the Materials Project or the COD lists a sample in its space group.", "The magnetic order is undecided, since the lowest states are too close to rank with confidence.", "The gap depends on the order: in r²SCAN+rVV10 and on the same k-points, another state, with a net moment of 2.0 μB per formula unit, has a gap that is 0.06 eV narrower.", "The band gap is direct, at the zone-boundary point k = (0.5, 0.5, 0). Here k is in the reciprocal axes of the conventional cell."]}, "run_times": {"relaxation_and_ground_state": ["The learned potential PET-OMat, first guess at the structure, which DFT may not use (38 atoms): 15 s on 4 vCPUs (Intel Xeon).", "r²SCAN+rVV10 single point, 14 runs (spin-polarised): from 9 s (38 atoms, 12 k-points, light settings) to 35 s (38 atoms, 75 k-points) on 16 vCPUs (AMD EPYC), summing to 4.3 min.", "r²SCAN+rVV10 single point (38 atoms, 12 k-points, light settings): 15 s on 4 vCPUs (AMD EPYC).", "r²SCAN+rVV10 relaxation, 3 runs (38 atoms, spin-polarised): from 19 s (24 k-points, 2 steps) to 36 s (24 k-points, 9 steps) on 16 vCPUs (AMD EPYC), summing to 83 s.", "r²SCAN+rVV10 single point with band energies, 3 runs (38 atoms, spin-polarised): from 11 s (12 k-points, bands at 11 k-points) to 58 s (75 k-points, bands at 53 k-points) on 16 vCPUs (AMD EPYC), summing to 1.7 min.", "r²SCAN+rVV10+SOC single point with band energies, 2 runs (38 atoms, 12 k-points): 4.0 min (bands at 11 k-points) and 28 min (with a search for the band edges over many further k-points) on 16 vCPUs (AMD EPYC).", "Together these used 11 vCPU-hours."]}}